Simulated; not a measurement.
{"formula": "PdPt14Zn", "space_group": "Amm2", "property": "relaxed structure and formation energy", "method": {"name": "r²SCAN", "program": "dft", "known_error": "On alloys and other crystals with few anions or none in our tests, it missed measured formation enthalpies by 0.05 eV per atom and volumes by 1.5% on average. Its competing phases and elements may have used any of our builds. Put on one zero, their energies agreed within 0.13 meV per atom in nine of ten, but about one magnetic run in fifty ended in another state."}, "notes": ["A learned potential took the relaxation's first steps, and DFT finished it. No distortion of lower symmetry was looked for, except any that an order of spins or orbitals brings, so the crystal may be unstable against one.", "The values with spin–orbit coupling rest on a further run, with no atom moved. All the others leave it out.", "The hull is built from a list of measured and predicted phases of these elements, in the same method. Most of those were relaxed by a learned potential and then loosely by DFT, which in a few left the potential's cell as it was.", "In our tests the cohesive energies of 22 transition metals missed by 0.4 eV per atom on average, and a compound carries its elements' errors in proportion.", "The states at the Fermi level are averaged over about 0.1 eV.", "A label such as Pt1 counts that element's sites, in the structure's order.", "The formation energy is relative to fcc Pd (ferromagnetic in r²SCAN, unlike the real metal; the moments lower that metal by about 10 meV per Pd atom), fcc Pt and hcp Zn.", "Our list of phases has no other structure of this formula, so none was compared."], "values": {"formation_energy_eV_per_atom": -0.075, "energy_above_hull_meV_per_atom": 37, "cohesive_energy_eV_per_atom": 5.39, "band_gap_eV": 0.0, "states_at_fermi_level_per_eV_per_atom": 1.54, "unenhanced_sommerfeld_coefficient_mJ_per_K2_per_mol_of_atoms": 3.62, "density_g_per_cm3": 19.84, "volume_Å3_per_atom": 15.18, "magnetic_order": "none", "formation_energy_with_spin_orbit_eV_per_atom": -0.074, "band_gap_with_spin_orbit_eV": 0.0, "states_at_fermi_level_with_spin_orbit_per_eV_per_atom": 1.45, "dimensions_of_bonding": 3, "is_polar": true, "nearest_neighbours_Å": {"Pt–Pt": 2.73, "Pt–Zn": 2.74, "Pd–Zn": 2.75}, "neighbours": {"Pd": "2 Zn at 2.75 Å and 10 Pt at 2.75 to 2.79 Å [anticuboctahedron]", "Pt1, Pt2 and Pt6": "12 Pt at 2.74 to 2.86 Å [anticuboctahedron]", "Pt3": "1 Zn at 2.74 Å and 11 Pt at 2.74 to 2.86 Å [cuboctahedron]", "Pt4": "11 Pt at 2.75 to 2.82 Å and 1 Pd at 2.77 Å [cuboctahedron]", "Pt5": "8 Pt at 2.73 to 2.81 Å, 2 Zn at 2.74 and 2.78 Å and 2 Pd at 2.75 and 2.76 Å [anticuboctahedron]", "Pt7": "10 Pt at 2.74 to 2.85 Å, 1 Zn at 2.78 Å and 1 Pd at 2.79 Å [cuboctahedron]", "Zn": "10 Pt (4 at 2.74 and 6 at 2.78 Å) and 2 Pd at 2.75 Å [anticuboctahedron]"}, "lowest_mixture_of_other_formulas": [{"formula": "Pt7Zn", "space_group": "Fm-3m", "share_of_atoms": 0.5, "formation_energy_eV_per_atom": -0.21, "structure_is_by_analogy": true}, {"formula": "PdPt3", "space_group": "Cmmm", "share_of_atoms": 0.25, "formation_energy_eV_per_atom": -0.03, "structure_is_from": "Alexandria"}, {"formula": "Pt", "share_of_atoms": 0.25}], "energy_above_that_mixture_meV_per_atom": 37}, "structure": {"cell": {"a": 9.245, "b": 5.498, "c": 9.557}, "sites": [["Pd", "2a", 0, 0, 0], ["Pt", "2b", 0.5, 0, 0.1758], ["Pt", "2b", 0.5, 0, 0.6749], ["Pt", "4c", 0.2436, 0, 0.3399], ["Pt", "4c", 0.2489, 0, 0.8386], ["Pt", "4d", 0, 0.2484, 0.7503], ["Pt", "4e", 0.5, 0.2496, 0.4256], ["Pt", "8f", 0.2459, 0.249, 0.5884], ["Zn", "2a", 0, 0, 0.5023]], "relaxed_in": "r²SCAN", "before_relaxation": {"source": "a calculated one from the Alexandria database", "space_group": "Amm2", "cell": {"a": 9.3, "b": 5.554, "c": 9.651}, "sites": [["Pd", "2a", 0, 0, 0], ["Pt", "2b", 0.5, 0, 0.1725], ["Pt", "2b", 0.5, 0, 0.6717], ["Pt", "4c", 0.2445, 0, 0.338], ["Pt", "4c", 0.2491, 0, 0.8367], ["Pt", "4d", 0, 0.2486, 0.7502], ["Pt", "4e", 0.5, 0.2496, 0.4222], ["Pt", "8f", 0.2465, 0.2489, 0.5866], ["Zn", "2a", 0, 0, 0.5018]]}}, "notes_on_the_results": {"notes": ["No lower state came from starting with parallel or opposed spins."]}, "run_times": {"relaxation_and_ground_state": ["The learned potential PET-MAD, first guess at the structure, which DFT may not use (16 atoms): 11 s on 4 vCPUs (AMD EPYC).", "r²SCAN single point, 2 runs (16 atoms): 27 s (128 k-points, light settings) and 52 s (48 k-points, spin-polarised) on 4 vCPUs (Intel Xeon).", "r²SCAN single point, 22 runs (16 atoms): from 18 s to 64 s (both of those: 128 k-points, spin-polarised, light settings) on 16 vCPUs, summing to 14 min.", "r²SCAN relaxation, 2 runs (16 atoms, 5 steps): 18 s (180 k-points) and 98 s (1,008 k-points) on 16 vCPUs.", "r²SCAN single point with band energies (16 atoms, 180 k-points, bands at 154 k-points): 34 s on 16 vCPUs (AMD EPYC).", "r²SCAN single point with density of states (16 atoms, 108 k-points, 864-point k-mesh for the density of states): 40 s on 16 vCPUs (Intel Xeon).", "r²SCAN+SOC single point with density of states (16 atoms, 108 k-points, 864-point k-mesh for the density of states): 74 s on 16 vCPUs (AMD EPYC).", "Together these used 4.9 vCPU-hours."]}}